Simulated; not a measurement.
{"formula": "Ag2V3TeS6", "space_group": "Amm2", "property": "optical response and colour of a metal", "method": {"name": "r²SCAN", "program": "dft", "known_error": "In our tests on 21 metals, its reflectance near 633 nm missed the measured one by 4 percentage points in the median, but by 19 to 28 in copper, TiN and AuAl₂, and in an earlier test by 38 in VN."}, "notes": ["The spectrum is that of independent particles, without local fields or spin–orbit coupling. The free electrons' damping isn't calculated, but taken as 0.1 eV. The transitions between bands are smeared by 0.1 eV, and their lifetimes, which would smooth peaks and dips, are left out.", "A reflectance is a flat surface's at normal incidence, and the colour is that of its mirror reflection in daylight. They and ε are means over polarisations. The film is free-standing and has that mean ε, and the sunlight is AM1.5G. The sphere is far smaller than the wavelength, and a value for a range is a mean over photon energy. The dip is the lowest clear local minimum from 390 to 750 nm, and its place is only rough.", "These are the figures of the magnetic order that is given, and can change much with that order. The plasma energy and colour can be far off if the moments are false.", "The lowest plasmon is taken as the first energy at which ε₁ rises through zero with an ε₂ under 2, or under 5 if that zero is sharp. The strongest peak of energy loss can lie far higher. Over 8 eV ε₁ often grazes zero, so the plasmon can be many eV wide, and another zero could have counted. Its energy hasn't been tested against measurement.", "The remaining notes are on the crystal's structure and ground state.", "Without a U, r²SCAN can turn an insulating sulfide or selenide with moments into a metal, as r²SCAN did GaV₄S₈ in our tests, though most such metals had no gap in HSE06 either."], "caution": "The crystal's structure or ground state is in some doubt; see the notes after the results.", "values": {"unscreened_plasma_energy_of_free_electrons_eV": 1.46, "least_unscreened_plasma_energy_over_polarisations_eV": 0.78, "polarisation_of_plasmon_and_onset": "along a", "lowest_plasmon_eV": 20.07, "interband_onset_eV": null, "reflectance_percent": {"450 nm": 37, "550 nm": 41, "633 nm": 44, "650 nm": 45}, "permittivity_at_633_nm": {"ε1": 11, "ε2": 15}, "dip_in_reflectance": {"wavelength_nm": 400, "reflectance_percent": 33}, "interband_ε2": {"0.5 eV": 9.4, "0.75 eV": 3.4, "1 eV": 3.5, "1.25 eV": 8.5, "1.5 eV": 11, "2 eV": 15, "3 eV": 9.1, "5 eV": 11}, "colour_CIELAB": {"L*": 70, "a*": 1, "b*": 5, "C*": 6}, "sunlight_absorbed_by_an_opaque_piece_percent": 60, "daylight_through_a_10_nm_film_percent": 32, "width_of_hyperbolic_range_eV": 0.0, "absorption_of_a_small_sphere_in_water_um2_per_um3": {"400 to 700 nm": 12, "700 to 1350 nm": 2.6}, "mean_interband_ε2_from_800_to_2500_nm": 6.6}, "structure": {"cell": {"a": 8.027, "b": 9.622, "c": 5.583}, "sites": [["Ag", "4d", 0, 0.1693, 0], ["V", "2b", 0.5, 0, 0.1785], ["V", "4e", 0.5, 0.1698, 0.6939], ["Te", "2a", 0, 0, 0.5242], ["S", "4c", 0.3281, 0, 0.5224], ["S", "8f", 0.3174, 0.1676, 0.0219]], "relaxed_in": "r²SCAN", "starting_structure": "a measured one from the Crystallography Open Database"}, "ground_state": {"method": "r²SCAN", "program": "dft", "energy_above_hull_meV_per_atom": 0, "magnetic_order": "antiferromagnetic"}, "notes_on_the_results": {"notes": ["The free electrons' plasma energy is 1.46 eV (1.8 along a, 0.8 along b and 1.6 along c). The plasmon is given for light polarised along a, where the crystal conducts best. That polarisation's ε₁ first rises through zero at 0.40 eV, but with an ε₂ of 11 that is too damped to count as a plasmon. The lowest zero that is sharp, or has little loss, is the plasmon at 20.07 eV.", "Up to 8 eV, the mean ε₂ of the transitions between bands has local peaks of 15 at 1.9 eV and 13 at 4.3 eV. For light polarised along a, the ε₂ of the transitions between bands is already over 1 at 0.3 eV, the lowest energy that is looked at, so no onset is given. A clear window, in which it stays under 1 just above the plasmon, is looked for only where the plasmon lies under 5 eV.", "At 633 nm, depending on the polarisation, it reflects 45% along a, 46% along b and 42% along c, a contrast of 4 points.", "The absorption of a small sphere of it in water has no strong, clear peak between 0.5 and 5 eV, but rises to 44 μm² per μm³ by 5 eV. The sphere's plasmon needs ε₁ near −3.5 and a small ε₂.", "From 4.72 eV to 5.37 eV, ε₁ is negative for one polarisation and positive for another, and that is the widest of several such stretches. But to count as hyperbolic it has to be larger in size than ε₂ in both, and no such range is 0.05 eV wide. Within that stretch it comes nearest at 5.12 eV, where ε is 2.0 + 13i along a, −1.1 + 8.8i along b and −0.46 + 9.4i along c.", "The remaining notes are on the crystal's structure and ground state.", "The crystal's relaxation began in space group P-62m with 12 atoms in the primitive cell, and didn't keep that symmetry.", "DFT often gives a metal weak moments that the real one lacks, so this one's may not be real.", "The ground state's Fermi level lies about 0.3 eV below a gap of about 0.6 eV, with 2 holes between them for every 24 atoms."]}, "run_times": {"this_property": ["r²SCAN single point with independent-particle optics (24 atoms, 300 k-points, 156 empty bands, spin-polarised): 96 min on 16 vCPUs (AMD EPYC)."]}}